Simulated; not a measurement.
{"formula": "YUO4", "space_group": "R-3m", "property": "electric field gradients and quadrupole couplings", "method": {"name": "r²SCAN+U (U = 1 eV on uranium)", "program": "dft", "known_error": "In our tests on 74 crystals, none a known magnet or with a U, 83 quadrupole couplings lay typically 10% from the measured ones, but small ones can be far off, and in four salts with nearly degenerate d orbitals Fe's Mössbauer splittings were mostly 1.6 to 3 times too large."}, "notes": ["The gradients are for atoms at rest. Vzz is the tensor's principal value of largest size. A coupling is the size of eQVzz/h, for the isotope's tabulated quadrupole moment Q (Stone, IAEA, INDC(NDS)-0833, 2021). A site's number counts its element's sites in the structure's order.", "Spin–orbit coupling is left out, which can move the gradients at and beside U. In our tests it moved some heavy elements' by next to nothing, and Bi's in Bi₂Se₃ by over half.", "The gradients are those of the magnetic state, whose order, uneven filling of the orbitals or slight distortion can give a site a gradient or an asymmetry that the structure's symmetry forbids. Where it makes a site's atoms differ, the largest is given. An NQR line leaves out the hyperfine field of that order, which would split it.", "The remaining notes are on the crystal's structure and ground state.", "The ground state's moments on uranium are the spins alone, without the orbital moments that spin–orbit coupling brings. The real moments on uranium, and their order, may be quite different, or they may vanish.", "In our tests on UO₂, CeO₂ and CeF₃, the gap in r²SCAN+U was about 1 to 3 eV too narrow (against the measured gaps in Chen and Kaltsoyannis, J. Phys. Chem. C 126, 11426, 2022; Lukens et al., Chemical Science, 2023; and Itoh et al., Journal of Luminescence, 2009).", "With spin–orbit coupling a gap in r²SCAN+U is usually too narrow, so it needn't be nearer the real one than the gap without.", "r²SCAN+U can choose the wrong magnetic order, or give one to a crystal that really has none."], "caution": "The crystal's structure or ground state is in some doubt; see the notes after the results.", "values": {"sites": {"Y": {"Vzz_1e21_V_per_m2": -2.71, "asymmetry": 0.54}, "U": {"Vzz_1e21_V_per_m2": null}, "O1": {"Vzz_1e21_V_per_m2": 0.96, "asymmetry": 0.03, "Vzz_axis": "towards a neighbouring U", "isotope": "17O", "quadrupole_coupling_size_MHz": 0.596, "highest_NQR_line_MHz": 0.179}, "O2": {"Vzz_1e21_V_per_m2": 0.88, "asymmetry": 0.58, "Vzz_axis": "along c (towards a neighbouring U)", "isotope": "17O", "quadrupole_coupling_size_MHz": 0.545, "highest_NQR_line_MHz": 0.155}}}, "structure": {"cell": {"a": 3.866, "c": 17.867}, "sites": [["Y", "3a", 0, 0, 0], ["U", "3b", 0, 0, 0.5], ["O", "6c", 0, 0, 0.1312], ["O", "6c", 0, 0, 0.3808]], "relaxed_in": "r²SCAN+U (U = 1 eV on uranium)", "starting_structure": "a calculated one from the Alexandria database"}, "ground_state": {"method": "r²SCAN+U", "program": "dft", "energy_above_hull_meV_per_atom": 0, "magnetic_order": "antiferromagnetic"}, "notes_on_the_results": {"notes": ["In 10²¹ V/m², Vzz comes out as −16.8 (asymmetry 0.76) at U. That isn't given as a value, since the f shell may be partly filled, and this calculation can't be relied on for which of its orbitals are filled.", "By Löwdin's projections, O1's p orbital along the axis of Vzz holds 1.58 electrons, and the two across it 1.63 each on average; O2's p orbital along the axis of Vzz holds 1.59 electrons, and the two across it 1.65 each on average. These counts move charge from anions to cations, so they compare only between sites with like neighbours, and to about 0.03 electron. In our tests an imbalance of under 0.2 electron followed the gradient poorly.", "The remaining notes are on the crystal's structure and ground state.", "An order of the f orbitals strains the crystal by up to 1.8% and shifts atoms by up to 0.01 Å, which is averaged out in the structure that is given.", "The electrons with a U may settle in several states, and this is the lowest that a search found in this cell. An order of f orbitals can distort a crystal far more here than it really does."]}, "run_times": {"this_property": ["r²SCAN+U single point with electric field gradients (12 atoms, 270 k-points, spin-polarised): 45 s on 16 vCPUs (Intel Xeon).", "r²SCAN+U single point (12 atoms, 270 k-points, spin-polarised): 29 s on 16 vCPUs (AMD EPYC).", "Together these used 20 vCPU-minutes."]}}